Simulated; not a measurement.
{"formula": "SrAl2TiO6", "space_group": "C2/c", "property": "phonon spectrum", "method": {"name": "harmonic phonons by finite displacements in r²SCAN", "program": "Our DFT code for the forces and phonopy 4.13 for the interpolation, with our own scripts for the force constants and sums", "known_error": "In our tests of r²SCAN, 11 of 136 crystals with a measured structure had an imaginary mode, and in 7 crystals whose lowest mode was at 20i to 73i cm⁻¹, VASP's lay within 9 cm⁻¹ of it."}, "notes": ["The force constants are from frozen waves at 6 distinct wavevectors, on a superlattice that is at least 12 Å across.", "The LO–TO splitting is from Born charges and ε∞ found by perturbation theory in our DFT code with r²SCAN.", "The optical frequencies at Γ are without the shift of the longitudinal modes.", "The zone's boundary is listed only where a wave doubles the cell.", "The dispersion's lines are in the reciprocal axes of the conventional cell, and run from Γ up to the wave that doubles the primitive cell. A point with * is interpolated, which is least sure for the lowest branches, and can make a real mode imaginary. At ζ = 0 the longitudinal modes have their shift for that direction.", "A negative frequency is an imaginary one.", "Wavevectors q are in the reciprocal axes of the conventional cell. After ≡ comes the shortest equivalent one.", "The remaining notes are on the crystal's structure and ground state.", "In a wide-gap oxide of Ti, V, Nb, Ta, Mo or W, the gap in r²SCAN is typically 0 to 15% below the measured edge of absorption, by our tests."], "caution": "Some of these results are doubtful; see the notes after them.", "values": {"has_imaginary_modes": true, "most_imaginary_frequency_cm-1": -34, "most_imaginary_at": "q = (1, 0, 0) ≡ (0, 1, 0)", "highest_frequency_cm-1": 912, "optical_frequencies_at_gamma_cm-1": [16, 55, 106, 125, 135, 144, 159, 198, 200, 201, 226, 237, 243, 261, 261, 263, 291, 294, 303, 320, 325, 333, 335, 342, 355, 359, 373, 383, 405, 428, 431, 451, 452, 469, 478, 486, 506, 512, 525, 549, 566, 572, 573, 602, 609, 673, 695, 710, 718, 738, 752, 770, 802, 813, 833, 846, 866], "highest_longitudinal_frequency_at_gamma_cm-1": 912, "frequencies_at_zone_boundary_cm-1": {"q = (1, 0, 0) ≡ (0, 1, 0)": [-34, 30, 82, 107, 108, 122, 127, 143, 152, 152, 159, 181, 182, 205, 228, 244, 253, 263, 265, 270, 279, 297, 314, 338, 338, 355, 364, 365, 378, 388, 403, 411, 415, 428, 429, 451, 470, 482, 483, 514, 528, 533, 546, 551, 571, 605, 607, 610, 667, 695, 721, 735, 747, 768, 804, 811, 817, 831, 860, 894], "q = (1/2, 1/2, 1/2)": [26, 45, 102, 107, 108, 134, 142, 162, 169, 173, 182, 189, 200, 204, 216, 221, 228, 259, 260, 265, 290, 297, 315, 317, 328, 341, 353, 361, 375, 395, 406, 418, 424, 438, 446, 449, 475, 480, 498, 500, 514, 519, 537, 542, 556, 581, 610, 629, 696, 702, 721, 734, 737, 743, 782, 817, 849, 854, 858, 892], "q = (1/2, 1/2, 0)": [39, 53, 89, 92, 105, 116, 117, 142, 147, 153, 178, 192, 197, 208, 232, 235, 247, 260, 271, 276, 289, 290, 314, 324, 329, 334, 353, 361, 370, 393, 398, 408, 423, 438, 455, 463, 466, 487, 489, 499, 533, 535, 549, 555, 587, 587, 610, 616, 684, 695, 706, 733, 749, 769, 801, 813, 827, 833, 868, 871], "q = (0, 0, 1/2)": [44, 44, 106, 106, 108, 108, 152, 152, 181, 181, 189, 189, 197, 197, 221, 221, 240, 240, 274, 274, 297, 297, 324, 324, 338, 338, 347, 347, 374, 374, 405, 405, 415, 415, 446, 446, 477, 477, 497, 497, 528, 528, 552, 552, 590, 590, 597, 597, 691, 691, 725, 725, 745, 745, 800, 800, 858, 858, 877, 877], "q = (1, 0, 1/2)": [65, 65, 111, 111, 137, 137, 144, 144, 155, 155, 168, 168, 181, 181, 224, 224, 243, 243, 283, 283, 303, 303, 314, 314, 347, 347, 364, 364, 378, 378, 401, 401, 434, 434, 462, 462, 465, 465, 493, 493, 507, 507, 532, 532, 567, 567, 625, 625, 698, 698, 714, 714, 764, 764, 804, 804, 851, 851, 866, 866]}, "dispersion_cm-1": {"(ζ, 0, 0)": {"ζ = 0": [0, 0, 0, 16, 84, 106, 125, 135, 144, 159, 198, 200, 201, 226, 240, 243, 261, 261, 269, 291, 294, 303, 320, 325, 333, 335, 342, 355, 359, 383, 392, 405, 428, 431, 452, 460, 469, 478, 486, 512, 525, 549, 559, 566, 573, 602, 609, 630, 673, 695, 710, 738, 752, 770, 801, 813, 832, 833, 846, 866], "ζ = 1/2*": [39, 58, 84, 88, 113, 114, 127, 127, 141, 169, 170, 195, 196, 210, 221, 245, 246, 261, 264, 284, 287, 299, 310, 312, 327, 341, 344, 364, 373, 391, 398, 404, 432, 442, 458, 464, 468, 477, 493, 503, 528, 537, 546, 554, 583, 594, 611, 622, 683, 695, 704, 738, 746, 769, 806, 814, 829, 831, 853, 874], "ζ = 1": [-34, 30, 82, 107, 108, 122, 127, 143, 152, 152, 159, 181, 182, 205, 228, 244, 253, 263, 265, 270, 279, 297, 314, 338, 338, 355, 364, 365, 378, 388, 403, 411, 415, 428, 429, 451, 470, 482, 483, 514, 528, 533, 546, 551, 571, 605, 607, 610, 667, 695, 721, 735, 747, 768, 804, 811, 817, 831, 860, 894]}, "(0, ζ, 0)": {"ζ = 0": [0, 0, 0, 16, 55, 106, 125, 135, 144, 163, 198, 201, 211, 226, 237, 243, 261, 261, 263, 292, 294, 303, 320, 327, 333, 335, 342, 355, 373, 373, 383, 405, 430, 431, 451, 452, 469, 480, 500, 506, 512, 549, 551, 566, 572, 573, 605, 609, 673, 695, 718, 738, 752, 770, 798, 802, 813, 837, 866, 904], "ζ = 1/2*": [-25, 33, 57, 71, 94, 106, 126, 138, 140, 151, 175, 193, 207, 217, 237, 248, 256, 258, 267, 273, 287, 296, 314, 333, 337, 349, 356, 361, 377, 385, 389, 404, 419, 431, 441, 449, 476, 477, 493, 511, 520, 545, 546, 555, 572, 583, 609, 613, 669, 695, 720, 738, 750, 769, 801, 806, 815, 834, 864, 899], "ζ = 1": [-34, 30, 82, 107, 108, 122, 127, 143, 152, 152, 159, 181, 182, 205, 228, 244, 253, 263, 265, 270, 279, 297, 314, 338, 338, 355, 364, 365, 378, 388, 403, 411, 415, 428, 429, 451, 470, 482, 483, 514, 528, 533, 546, 551, 571, 605, 607, 610, 667, 695, 721, 735, 747, 768, 804, 811, 817, 831, 860, 894]}, "(0, 0, ζ)": {"ζ = 0": [0, 0, 0, 16, 62, 106, 125, 135, 144, 159, 198, 200, 205, 226, 237, 243, 261, 261, 273, 291, 294, 303, 321, 325, 333, 341, 342, 355, 359, 373, 383, 405, 428, 431, 452, 464, 469, 478, 486, 512, 525, 538, 549, 566, 572, 573, 602, 609, 673, 709, 710, 738, 752, 754, 770, 813, 833, 846, 866, 909], "ζ = 1/4*": [31, 46, 64, 68, 113, 113, 127, 133, 148, 177, 190, 191, 210, 220, 223, 229, 254, 255, 276, 277, 297, 305, 308, 323, 334, 338, 347, 359, 366, 380, 389, 393, 425, 439, 451, 455, 465, 483, 487, 511, 520, 534, 548, 562, 567, 589, 600, 607, 677, 706, 716, 732, 741, 756, 784, 806, 847, 852, 866, 899], "ζ = 1/2": [44, 44, 106, 106, 108, 108, 152, 152, 181, 181, 189, 189, 197, 197, 221, 221, 240, 240, 274, 274, 297, 297, 324, 324, 338, 338, 347, 347, 374, 374, 405, 405, 415, 415, 446, 446, 477, 477, 497, 497, 528, 528, 552, 552, 590, 590, 597, 597, 691, 691, 725, 725, 745, 745, 800, 800, 858, 858, 877, 877]}}, "density_of_states": {"bin_width_cm-1": 50, "percent_of_modes": [2, 3, 8, 7, 7, 8, 8, 7, 7, 8, 7, 4, 3, 3, 6, 3, 4, 4, 0], "percent_imaginary": 0.2}, "mean_frequency_cm-1": null, "zero_point_energy_meV_per_atom": null, "vibrational_entropy_J_per_K_mol_atoms": null, "isochoric_heat_capacity_J_per_K_mol_atoms": null}, "structure": {"cell": {"a": 8.649, "b": 11.055, "c": 6.124, "beta": 115.66}, "sites": [["Sr", "4e", 0, 0.1077, 0.25], ["Al", "8f", 0.1263, 0.4278, 0.1646], ["Ti", "4e", 0, 0.7998, 0.25], ["O", "8f", 0.0904, 0.275, 0.0427], ["O", "8f", 0.1203, 0.4545, 0.4559], ["O", "8f", 0.1374, 0.089, 0.7014]], "relaxed_in": "r²SCAN", "starting_structure": "a calculated one from the Alexandria database"}, "ground_state": {"method": "r²SCAN", "program": "our DFT code", "energy_above_hull_meV_per_atom": 105, "magnetic_order": "none"}, "notes_on_the_results": {"notes": ["There are imaginary modes at 1 of the 6 wavevectors that were calculated. The lowest calculated mode is 34i cm⁻¹ at the zone-boundary point q = (1, 0, 0) ≡ (0, 1, 0). It has 57% of its kinetic energy on Sr, 28% on O and 15% on Ti. Sr moves furthest. So the crystal would distort at 0 K, unless zero-point motion prevents it. Heat can make such a structure stable, which harmonic phonons can't show.", "The sums over the modes don't count as values, since they need every mode to be real. With every imaginary mode, which is 0.2% of all, taken as a real one of the same size, the sums over the zone give a mean frequency of 419 cm⁻¹, a zero-point energy of 77.9 meV per atom, and at 298 K an entropy of 17.1 and a heat capacity of 17.6 J/(K·mol of atoms). The lowest gap in the spectrum runs from 636 to 667 cm⁻¹."]}, "run_times": {"this_property": ["Our DFT code, r²SCAN single point, 35 runs (20 atoms, 48 k-points): 26 to 39 s each on 4 vCPUs (Intel Xeon), summing to 18 min.", "Our DFT code, r²SCAN single point, 107 runs (40 atoms, 24 k-points): 10 to 45 s each on 16 vCPUs, summing to 45 min.", "Our DFT code, r²SCAN DFPT permittivity and Born charges with their ground state (20 atoms, 36 k-points, further k-points of its own for the field's response): 24 s on 16 vCPUs (Intel Xeon).", "phonopy, phonon spectrum and thermal properties from given force constants (20 atoms): 6 s on 4 vCPUs (AMD EPYC).", "phonopy, phonon density of states from given force constants (20 atoms): 3 s on 4 vCPUs (AMD EPYC).", "phonopy, phonon dispersion from given force constants (20 atoms): 1 s on 4 vCPUs (AMD EPYC).", "Together these used 13 vCPU-hours."]}}